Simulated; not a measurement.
{"formula": "ZrTaVO6", "space_group": "P4_2nm", "property": "refractive index and optical absorption", "method": {"name": "r²SCAN+U by independent particles, moved to HSE06's gap, without excitons, local fields, phonons or spin–orbit coupling", "program": "dft", "known_error": "We have no test on magnets, and in our tests on 54 other crystals with direct gaps over 1.2 eV, it missed the refractive index measured below the gap by 3% on average."}, "notes": ["In a magnet one shift for all transitions is crude, and those within an ion's own shell, which colour many such crystals, are missing.", "The onsets share the error of HSE06's gap. In our tests on seven magnetic oxides of Ti or V, HSE06's gap was 0.9 to 2.2 eV wider than the measured one.", "The remaining notes are on the crystal's structure and ground state.", "In our tests on oxides, the gap in r²SCAN with a U missed measured ones by 0.5 eV on average, and was about as often too wide as too narrow.", "r²SCAN+U can choose the wrong magnetic order, or give one to a crystal that really has none."], "caution": "Some of these results are doubtful; see the notes after them.", "values": {"refractive_index_at_long_wavelengths": 2.14, "electronic_permittivity": 4.59, "refractive_index_at_589_nm": 2.2, "refractive_index_at_589_nm_by_polarisation": {"across c": 2.17, "along c": 2.26}, "birefringence_at_long_wavelengths": 0.086, "birefringence_at_589_nm": 0.088, "abbe_number": 25, "onset_of_direct_absorption_at_1_per_μm_eV": 3.1, "onset_above_band_gap_eV": 0.1, "onset_of_direct_absorption_at_10_per_μm_eV": 4.92, "direct_absorption_at_589_nm_per_μm": 0, "efficiency_of_an_ideal_solar_cell_0.5_μm_thick_by_direct_absorption_percent": 2.3}, "structure": {"cell": {"a": 4.743, "c": 9.355}, "sites": [["Zr", "2a", 0, 0, 0], ["Ta", "2a", 0, 0, 0.3367], ["V", "2a", 0, 0, 0.67], ["O", "4c", 0.1898, 0.1898, 0.4998], ["O", "4c", 0.1983, 0.1983, 0.1783], ["O", "4c", 0.2034, 0.2034, 0.8324]], "relaxed_in": "r²SCAN+U (U = 1 eV on V)", "starting_structure": "a calculated one from the Alexandria database"}, "ground_state": {"method": "r²SCAN+U", "program": "dft", "energy_above_hull_meV_per_atom": 35, "magnetic_order": "antiferromagnetic", "kind_of_order_is_decided_in_this_method": false}, "notes_on_the_results": {"notes": ["Every transition is moved up by 1.50 eV, which makes the least direct gap 3.00 eV, as in HSE06. That is also its band gap.", "The transition across r²SCAN+U's least direct gap is weak: its Kane energy 2|p|²/m is 0.01 eV, as a mean over polarisations (0.02 across c and 0.00 along c). No transition at that point up to 3.0 eV higher has a mean Kane energy of 1 eV.", "Some polarisation reaches 1 per μm at 3.08 eV, and at 3.22 eV all of them do, a spread of 0.14 eV. By axis, it is first reached at 3.10 eV across c and 3.11 eV along c.", "Up to 10 eV, the mean ε₂, smoothed, has peaks of 0.27 at 3.3 eV, 2.4 at 5.5 eV and 6.0 at 7.4 eV.", "Sunlight (AM1.5G) offers 1.8 mA/cm² above the band gap of 3.00 eV, of which a film 500 nm thick on a mirror, with no reflection at its front, absorbs 0.9. With only the radiative loss of a perfect absorber with that gap, a film's efficiency would be 2.3%.", "The order of its spins splits polarisations that the given structure makes alike, so the spread of the onsets is unsure, and the birefringence may owe something to that order.", "The remaining notes are on the crystal's structure and ground state.", "The magnetic order is undecided, since the lowest states are too close to rank with confidence.", "The gap depends on the order: in r²SCAN+U and on the same k-points, another state, with a net moment of 2.0 μB per formula unit, has a gap that is 0.09 eV narrower."]}, "run_times": {"this_property": ["HSE06 single point with band energies (36 atoms, 45 k-points, bands at 7 k-points, spin-polarised): 4.1 min on 32 vCPUs (AMD EPYC).", "r²SCAN+U single point with independent-particle optics, 2 runs (36 atoms, 96 k-points, spin-polarised): 3.9 min (1 k-point for the optics, 109 empty bands) and 60 min (156 empty bands) on 16 vCPUs (AMD EPYC).", "Together these used 19 vCPU-hours."]}}